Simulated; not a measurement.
{"formula": "C8H6N6NiZn", "space_group": "C2/c", "property": "band gap under pressure", "method": {"name": "r²SCAN+rVV10, from cells of slightly less and more volume with the shape and atoms relaxed, at 0 K", "program": "dft", "known_error": "In our tests of r²SCAN on nine mostly stiff crystals without moments, the gap's dE/d ln V was on average 1.0 eV from the measured one and its dE/dP 7 meV per GPa, though a soft crystal's error per GPa can be many times that."}, "notes": ["The remaining notes are on the crystal's structure and ground state.", "The gap in r²SCAN+rVV10 is typically 20 to 30% too narrow, by our tests."], "caution": "Some of these results are doubtful; see the notes after them.", "values": {"gap_slope_with_pressure_meV_per_GPa": -3.7, "gap_slope_with_log_volume_eV": 0.05, "least_direct_gap_slope_with_log_volume_eV": 0.02, "hydrostatic_bulk_modulus_GPa": 14.7}, "structure": {"cell": {"a": 12.521, "b": 7.524, "c": 12.266, "beta": 100.28}, "sites": [["Zn", "4e", 0, 0.143, 0.25], ["Ni", "4c", 0.25, 0.25, 0], ["C", "8f", 0.1248, 0.2916, 0.6108], ["C", "8f", 0.1319, 0.3609, 0.5026], ["C", "8f", 0.1544, 0.111, 0.9078], ["C", "8f", 0.159, 0.2453, 0.1006], ["N", "8f", 0.0946, 0.019, 0.8508], ["N", "8f", 0.0992, 0.2417, 0.1626], ["N", "8f", 0.138, 0.419, 0.4166], ["H", "8f", 0.0533, 0.3463, 0.6384], ["H", "8f", 0.1975, 0.3284, 0.6696], ["H", "8f", 0.1191, 0.147, 0.6073]], "relaxed_in": "r²SCAN+rVV10", "starting_structure": "a measured one from the Crystallography Open Database"}, "ground_state": {"method": "r²SCAN+rVV10", "program": "dft", "energy_above_hull_meV_per_atom": 272, "band_gap_eV": 3.36, "magnetic_order": "none"}, "notes_on_the_results": {"notes": ["With 2% less and more volume (steps of 0.02 in ln V), and the shape and atoms relaxed, the pressure changes by +0.32 and −0.27 GPa, which is a bulk modulus of 14.7 GPa. Each 1% of volume changes a by 0.02%, b by 0.66% and c by 0.25%, and the angles too.", "The r²SCAN+rVV10 gap changes by −1 meV when squeezed and by +1 meV when stretched, so dE/d ln V is 0.05 eV and dE/dP is −3.7 meV per GPa.", "The least direct gap changes by 0 meV when squeezed and by +1 meV when stretched, so its dE/d ln V is 0.02 eV and its dE/dP is −1.5 meV per GPa.", "A slope of under 1 eV in the volume is within the method's error, so even its sign is unsure.", "The remaining notes are on the crystal's structure and ground state.", "Its volume ends 7% smaller than in the measured structure from which it began."]}, "run_times": {"this_property": ["r²SCAN+rVV10 relaxation in a fixed cell, 9 runs (44 atoms, 75 k-points): from 17 s (1 step) to 56 s (8 steps) on 16 vCPUs, summing to 5.3 min.", "r²SCAN+rVV10 single point with band energies, 3 runs (44 atoms, 18 k-points, bands at 18 k-points): 10 to 11 s each on 16 vCPUs, summing to 31 s.", "Together these used 93 vCPU-minutes."]}}